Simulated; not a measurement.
{"formula": "NbCo2Zn", "space_group": "P4/mmm", "property": "magnetic moments under pressure", "method": {"name": "r²SCAN, from cells of slightly less and more volume with the shape and atoms relaxed, at 0 K", "program": "dft", "known_error": "In our tests of r²SCAN on three strongly magnetic metals, the net moment's fall with pressure was within 12% of the measured one in two of them, but three times too small in YFe₂, and in 29 crystals whose d ln m/d ln V was 1 or more, another meta-GGA found no magnetic order in half, and typically differed by a factor of two in the rest."}, "notes": ["The remaining notes are on the crystal's structure and ground state.", "r²SCAN puts the magnetic metals Cr, Fe and Co too low in energy beside many of their compounds, so one that has been made can seem unstable, most of all where that element is among its competing phases.", "r²SCAN can give a metal moments that are too large, or that the real one lacks, and can choose the wrong order."], "caution": "The crystal's structure or ground state is in some doubt; see the notes after the results.", "structure": {"cell": {"a": 3.023, "c": 5.772}, "sites": [["Nb", "1a", 0, 0, 0], ["Co", "2h", 0.5, 0.5, 0.2578], ["Zn", "1b", 0, 0, 0.5]], "relaxed_in": "r²SCAN", "starting_structure": "a calculated one from the Open Quantum Materials Database"}, "values": {"log_moment_slope_with_log_volume": 1.55, "hydrostatic_bulk_modulus_GPa": 166}, "ground_state": {"method": "r²SCAN", "program": "dft", "energy_above_hull_meV_per_atom": 113, "magnetic_order": "antiferromagnetic"}, "notes_on_the_results": {"notes": ["With 2% less and more volume (steps of 0.02 in ln V), and the shape and atoms relaxed, in the same magnetic order, the pressure changes by +3.49 and −3.15 GPa, which is a bulk modulus of 166 GPa. Each 1% of volume changes a by 0.30% and c by 0.40%.", "The integral of the spin density's size, which is 0.79 μB per atom, changes by −3.11% when squeezed and by +3.08% when stretched, so d ln m/d ln V is 1.55.", "The remaining notes are on the crystal's structure and ground state.", "The crystal lies 113 meV per atom above another structure of this formula, one from the Materials Project in space group Fm-3m.", "In its magnetic order, a distortion strains the crystal by up to 2.1%, which is averaged out in the structure that is given."]}, "run_times": {"this_property": ["r²SCAN relaxation in a fixed cell, 8 runs (8 atoms, 792 k-points, spin-polarised): from 15 s (1 step) to 49 s (3 steps) on 16 vCPUs (Intel Xeon), summing to 4.4 min."]}}